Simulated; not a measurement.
{"material": "Lu2Au2In", "structure_type": "space group P4/mbm", "space_group": "P4/mbm (127)", "method": "Plane-wave PAW DFT, on a perfect, fully ordered crystal. r²SCAN, PBEsol and RPBE each relaxed it at 0 K within its space group, and searched its primitive cell for a lower electronic or magnetic state. Each keeps its own lattice. The main method is r²SCAN, whose lattice and moments any further method takes, with no such search. Spin–orbit coupling is left out unless it's named. Each film or square line is a flawless single crystal at 295 K, with the bulk's bands, and with walls that are assumed to scatter every electron diffusely. Grain boundaries, liners, surface states and confinement are left out, so the narrowest widths only show that model's limit. It's solved in the relaxation-time approximation, in which each state takes the transport time of the nearest patch of the Fermi surface in the bulk's full Boltzmann solution for scattering by phonons. A mean is over 192 evenly spread orientations, as for long grains in series.", "lab_check": "This model passed its lab check on elemental metals' films. With diffuse faces the main method differed from 16 measured rises in resistivity of thin single-crystal films, of 6 elemental metals and nearly all from one laboratory, by 39% on average (12 too low), where our limit for passing is 50%, and gave about half of the one magnet's. It differed from 12 less certain values by a factor of 1.5 on average. An earlier study of this model missed a stricter limit on more films. Lines are unchecked. No compound has a firm check.", "conventional_cell_by_method": {"r²SCAN": {"a_A": 7.7984, "c_A": 3.637}, "PBEsol": {"a_A": 7.7465, "c_A": 3.6036}, "RPBE": {"a_A": 7.9516, "c_A": 3.7135}}, "primitive_cell_in_r²SCAN": {"vectors_A": [[7.7984, 0.0, 0.0], [0.0, 7.7984, 0.0], [0.0, 0.0, 3.637]], "fractional_sites": [["Lu", 0.1672, 0.6672, 0.0], ["Lu", 0.8328, 0.3328, 0.0], ["Lu", 0.3328, 0.1672, 0.0], ["Lu", 0.6672, 0.8328, 0.0], ["Au", 0.3697, 0.8697, 0.5], ["Au", 0.6303, 0.1303, 0.5], ["Au", 0.1303, 0.3697, 0.5], ["Au", 0.8697, 0.6303, 0.5], ["In", 0.0, 0.0, 0.5], ["In", 0.5, 0.5, 0.5]]}, "doubts": ["Some of these results are doubtful; see the notes after them."], "largest_difference_from_a_fuller_solution_on_the_Cartesian_axes_at_5_to_20_nm_percent": {"RPBE": 1.4}, "widths_nm": [2, 3, 4, 5, 7, 10, 15, 20, 30, 50], "mean_resistivity_uohm_cm": {"RPBE": {"bulk": 44.5, "film": [95.7, 79.5, 71.0, 65.7, 59.5, 54.8, 51.2, 49.4, 47.7, 46.3], "line": [146.0, 113.0, 95.6, 85.2, 73.3, 64.4, 57.5, 54.1, 50.7, 48.2]}}, "least_and_most_of_the_orientations_tried_in_RPBE_uohm_cm": {"film": {"5 nm": [26.5, 82.8], "10 nm": [24.8, 69.1], "20 nm": [24.0, 62.0]}, "line": {"5 nm": [29.6, 100.0], "10 nm": [26.4, 77.6], "20 nm": [24.8, 66.4]}}, "by_top_face_in_RPBE_uohm_cm": {"(001), with the current along [100]": {"film": {"5 nm": 69.1, "10 nm": 62.1, "20 nm": 58.5}, "line": {"5 nm": 89.4, "10 nm": 71.9, "20 nm": 63.2}}, "(001), with the current at right angles to [100]": {"film": {"5 nm": 69.1, "10 nm": 62.1, "20 nm": 58.5}, "line": {"5 nm": 89.4, "10 nm": 71.9, "20 nm": 63.2}}, "(100), with the current along [001]": {"film": {"5 nm": 26.7, "10 nm": 24.9, "20 nm": 24.0}, "line": {"5 nm": 29.8, "10 nm": 26.5, "20 nm": 24.8}}, "(100), with the current at right angles to [001]": {"film": {"5 nm": 75.0, "10 nm": 65.0, "20 nm": 59.9}, "line": {"5 nm": 89.4, "10 nm": 71.9, "20 nm": 63.2}}, "(110), with the current along [001]": {"film": {"5 nm": 26.5, "10 nm": 24.8, "20 nm": 24.0}, "line": {"5 nm": 29.6, "10 nm": 26.4, "20 nm": 24.8}}, "(110), with the current at right angles to [001]": {"film": {"5 nm": 80.0, "10 nm": 68.8, "20 nm": 62.0}, "line": {"5 nm": 97.0, "10 nm": 76.5, "20 nm": 65.5}}, "(101), with the current along [010]": {"film": {"5 nm": 71.5, "10 nm": 63.1, "20 nm": 59.0}, "line": {"5 nm": 90.0, "10 nm": 72.4, "20 nm": 63.5}}, "(101), with the current at right angles to [010]": {"film": {"5 nm": 76.5, "10 nm": 62.4, "20 nm": 55.4}, "line": {"5 nm": 96.8, "10 nm": 71.5, "20 nm": 59.6}}, "(111), with the current along [10-1]": {"film": {"5 nm": 76.2, "10 nm": 62.1, "20 nm": 55.3}, "line": {"5 nm": 97.9, "10 nm": 72.2, "20 nm": 60.1}}, "(111), with the current at right angles to [10-1]": {"film": {"5 nm": 76.9, "10 nm": 63.5, "20 nm": 56.9}, "line": {"5 nm": 98.2, "10 nm": 73.2, "20 nm": 61.5}}}, "no_result": {"r²SCAN": "Its harmonic phonons have imaginary modes, of up to 1.5i meV, beside which the resistivity has no converged value. With any such modes left out, the bulk's mean came to 35.4 µΩ cm at 295 K, which may be far off.", "PBEsol": "Its harmonic phonons have imaginary modes, of up to 2.8i meV, beside which the resistivity has no converged value. With any such modes left out, the bulk's mean came to 32.5 µΩ cm at 295 K, which may be far off.", "r²SCAN with spin–orbit coupling": "Its harmonic phonons have imaginary modes, of up to 2i meV, beside which the resistivity has no converged value. With any such modes left out, the bulk's mean came to 45.9 µΩ cm at 295 K, which may be far off."}, "mean_resistivity_of_a_10_nm_line": {"over_copper's_in_the_same_functional": {"RPBE": 7.42}}, "mean_resistivity_of_a_5_nm_line": {"over_copper's_in_the_same_functional": {"RPBE": 5.52}}, "notes_on_the_results": {"doubts": ["In r²SCAN, PBEsol, RPBE and r²SCAN with spin–orbit coupling the program warned that its phonons hadn't converged with their meshes.", "Its lattice has imaginary harmonic phonons at 295 K in r²SCAN, PBEsol and r²SCAN with spin–orbit coupling, of up to 2.8i meV. Whether the real crystal keeps this structure wasn't calculated."]}, "run_times": ["r²SCAN relaxation of the crystal, with a search for lower electronic states, in the DFT code (10 atoms): 283 s on 32 vCPUs (Intel Xeon).", "PBEsol relaxation of the crystal, with a search for lower electronic states, in the DFT code (10 atoms): 60 s on 32 vCPUs (AMD EPYC).", "RPBE relaxation of the crystal, with a search for lower electronic states, in the DFT code (10 atoms): 70 s on 32 vCPUs (AMD EPYC).", "r²SCAN phonons and phonon-limited resistivity, in the DFT code (10 atoms): 208 s on one H100.", "PBEsol phonons and phonon-limited resistivity, in the DFT code (10 atoms): 101 s on one H100.", "RPBE phonons and phonon-limited resistivity, in the DFT code (10 atoms): 117 s on one H100.", "r²SCAN with spin–orbit coupling phonons and phonon-limited resistivity, in the DFT code (10 atoms): 22,649 s on 32 vCPUs (AMD EPYC)."]}